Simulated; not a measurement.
{"formula": "Sn2S3", "space_group": "Pnma", "property": "core-level shift in X-ray photoemission", "of": {"line": "S 2p", "reference": "2H-TaS₂, in space group 194"}, "method": {"name": "r²SCAN without spin–orbit coupling, with a core electron taken out of one atom in a supercell of 80 atoms, and the valence electrons relaxed (ΔSCF). Our own script subtracts the reference crystal's result", "program": "VASP 6.6.1, with our DFT code and pydefect 0.10.1 for a charged supercell's images", "known_error": "In our tests on 31 lines of mostly covalent crystals with a gap and no oxygen or halogen, it missed the measured shifts by 0.3 eV on average, usually too high, and by about 0.9 in diamond, AlN and ZnS, while in ionic oxides most shifts were about 1 eV too high."}, "notes": ["The hole leaves the supercell charged. The screening part includes a correction of +0.19 eV for its periodic images, with the electrons' permittivity of 8.5 to 8.9 that our DFT code gives in r²SCAN.", "Counted from the valence band's top, as the known error's measurements of such crystals are too, a shift tells as much of that top as of the atom's charge. Counted from the Fermi level, as most spectra are, the line would lie higher by up to that top's real distance from the conduction band. The top is r²SCAN's, whose error differs between kinds of state, so a small shift between two crystals with unlike tops may be the functional's.", "The sites of S are numbered as the structure lists them, and a value without a site is the mean over its atoms.", "A positive shift is a higher binding energy than the reference's. The initial-state part is from the level's depth in the ground state, and the screening part is positive where the hole is screened less well than in the reference. Satellites, vibrations and surfaces are left out.", "The level's depth is from the crystal's own cell, and the screening part from two runs of the supercell with the same settings, with the hole and without. There the hole's atom is a species of its own, and the others may have softer PAW files.", "The reference was calculated at its measured structure."], "caution": "The crystal's structure or ground state is in some doubt; see the notes after the results.", "structure": {"cell": {"a": 8.974, "b": 3.758, "c": 14.084}, "sites": [["Sn", "4c", 0.0213, 0.25, 0.1682], ["Sn", "4c", 0.163, 0.25, 0.5517], ["S", "4c", 0.0199, 0.25, 0.3935], ["S", "4c", 0.1633, 0.25, 0.996], ["S", "4c", 0.2844, 0.25, 0.7122]], "relaxed_in": "r²SCAN+rVV10", "starting_structure": "a measured one from the Crystallography Open Database"}, "values": {"binding_energy_from_the_valence_band_top_eV": 161.11, "binding_energy_shift_eV": 0.3, "initial_state_part_eV": 0.14, "screening_part_eV": 0.16, "binding_energy_from_the_valence_band_top_by_site_eV": {"S1": 161.25, "S2": 161.08, "S3": 161.0}, "binding_energy_shift_by_site_eV": {"S1": 0.44, "S2": 0.27, "S3": 0.19}, "initial_state_part_by_site_eV": {"S1": 0.31, "S2": 0.1, "S3": 0.0}, "screening_part_by_site_eV": {"S1": 0.14, "S2": 0.16, "S3": 0.19}, "counted_from": "the valence band's top", "reference_counted_from": "the Fermi level"}, "ground_state": {"method": "r²SCAN+rVV10", "program": "our DFT code", "energy_above_hull_meV_per_atom": 0, "magnetic_order": "none"}, "notes_on_the_results": {"notes": ["The remaining notes are on the crystal's structure and ground state.", "At its size, the gap in r²SCAN+rVV10 is typically 20 to 40% too narrow, by our tests, and can be under half the real one."]}, "run_times": {"this_property": ["Our DFT code, r²SCAN DFPT permittivity and Born charges with their ground state (20 atoms, 72 k-points, 72-point k-mesh for the density and further k-points of its own for the field's response): 77 s on 16 vCPUs (AMD EPYC).", "pydefect, image-charge correction: 2 s on 4 vCPUs (AMD EPYC).", "Its runs, timed or not, include those on its reference."]}}